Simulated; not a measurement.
{"formula": "SrPdAs", "space_group": "I4_1md", "property": "electric field gradients and quadrupole couplings", "method": {"name": "r²SCAN", "program": "dft", "known_error": "In our tests on 74 crystals, 83 quadrupole couplings of various elements lay typically 10% from the measured ones, and within 25% four times in five, though small ones can be far off."}, "notes": ["The gradients are for atoms at rest. Vzz is the tensor's principal value of largest size. A coupling is the size of eQVzz/h, for the isotope's tabulated quadrupole moment Q (Stone, IAEA, INDC(NDS)-0833, 2021)."], "caution": "Some of these results are doubtful; see the notes after them.", "values": {"sites": {"Sr": {"Vzz_1e21_V_per_m2": -1.09, "asymmetry": 0.01, "isotope": "87Sr", "quadrupole_coupling_size_MHz": 8.02, "highest_NQR_line_MHz": 1.34}, "Pd": {"Vzz_1e21_V_per_m2": null}, "As": {"Vzz_1e21_V_per_m2": -5.46, "asymmetry": 0.43, "Vzz_axis": "at right angles to c", "isotope": "75As", "quadrupole_coupling_size_MHz": 41.1, "highest_NQR_line_MHz": 21.1}}}, "structure": {"cell": {"a": 4.328, "c": 14.995}, "sites": [["Sr", "4a", 0, 0, 0], ["Pd", "4a", 0, 0, 0.4162], ["As", "4a", 0, 0, 0.5825]], "relaxed_in": "r²SCAN", "starting_structure": "a calculated one from the Alexandria database"}, "ground_state": {"method": "r²SCAN", "program": "dft", "energy_above_hull_meV_per_atom": 0, "magnetic_order": "none"}, "notes_on_the_results": {"notes": ["In 10²¹ V/m², Vzz comes out as +11.3 (asymmetry 0.01) at Pd. That isn't given as a value, since it's what is left of large parts that cancel, on which our codes have disagreed.", "By Löwdin's projections, As's p orbital along the axis of Vzz holds 1.35 electrons, and the two across it 1.23 each on average. These counts move charge from anions to cations, so they compare only between sites with like neighbours, and to about 0.03 electron. In our tests an imbalance of under 0.2 electron followed the gradient poorly.", "At Sr, a coarser mesh of k-points may change the gradient by up to a quarter, or by 0.04 × 10²¹ V/m² where it is small."]}, "run_times": {"this_property": ["r²SCAN single point with electric field gradients (6 atoms, 3,087 k-points): 28 s on 16 vCPUs (Intel Xeon).", "r²SCAN single point with electric field gradients (6 atoms, 1,728 k-points): 79 s on 4 vCPUs (Intel Xeon).", "r²SCAN single point (6 atoms, 800 k-points): 42 s on 4 vCPUs (Intel Xeon).", "Together these used 16 vCPU-minutes."]}}